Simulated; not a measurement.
{"property": "capture of carriers at a defect's level", "host": "monoclinic HfO₂", "formula": "HfO2", "space_group": "P2_1/c", "defect": "Na on a site of Hf", "symbol": "Na_Hf", "level": "(+1/0)", "series": ["Capture at the levels of Na_Hf in monoclinic HfO₂", "Capture at the (+1/0) level of Na_Hf in monoclinic HfO₂, alone and with a neighbouring defect", "Capture at the (+1/0) level of defects on a site of Hf in monoclinic HfO₂", "Capture at the (+1/0) level of Na on a cation's site, in several hosts"], "method": "Every value is calculated by DFT, and not measured, in our plane-wave PAW DFT code. Each is under its method's name: the screened hybrid HSE06; DD-r²SCAN, which is r²SCAN with a share of 1/ε∞ = 0.22 of unscreened exact exchange; the middle-range hybrid HISS; or plain r²SCAN, whose gap is too narrow. The cell has 144 sites, on r²SCAN's lattice, with one mean-value k-point and smooth cutoffs centred on 510 eV (HSE06 and HISS) and 540 eV (DD-r²SCAN and r²SCAN). Each charge's start came from a search of many sites, shapes and spins in r²SCAN and HSE06. HSE06 relaxed those starts. To find two states that a downhill path joins, one charge's structure is then given the other charge and relaxed. Each method relaxed both states at those spins, and followed each along the line through the minima, with closed shells kept unpolarised. Lower electronic states were searched for at both minima's structures, and not at the other points. The points take a looser SCF tolerance than the default, which moved a test's energy by under 0.2 meV. Where the carrier leaves its orbital on the defect, the difference of the two curves is extended as a straight line. Levels have Kumagai and Oba's correction (Phys. Rev. B 89, 195205), and count from that method's own band edges. The ions beyond the cell are added, as a second vibration that a point charge displaces, to the relaxation energies, Huang–Rhys factors, light, barriers and cross-sections. Cross-sections follow Alkauskas, Yan and Van de Walle (Phys. Rev. B 90, 075202), on each method's anharmonic curves. All take HSE06's electron–phonon coupling with the bands within 26 meV of the edge, uncorrected for the cell's charge, and a point charge's Sommerfeld factor at HSE06's harmonic mean mass. That analysis is by our own code. There is no spin–orbit coupling, dispersion term, vibrational entropy or narrowing of the gap by vibrations.", "lab_check": {"result": "This kind missed most of the marks that were set before it was compared with measurements. Only its levels passed. The figures are HSE06's, mostly for Si, Ge and GaN, and no gate oxide or silicon nitride was checked.", "levels": "Passed in HSE06 and DD-r²SCAN, and missed in the other two. 55 of 57 were found, and missed by 0.13 eV on average (10% of the gap), and by up to 0.67. DD-r²SCAN's missed by 0.13, HISS's by 0.18 and r²SCAN's by 0.28. Differences within a host missed by 0.14 eV, which is 90% of their mean size, though those over 0.2 eV had the right sign in 93% of pairs. The only three in oxides (Ga₂O₃ and ZnO) were all about 0.4 eV too shallow (34 to 71% of their depth). HSE06's gaps of GaN and AlN are 8% too narrow, and the other hybrids' 5 to 16% too wide. Oxides' gaps may be further off.", "relaxation_energies": "Missed. 20 were too large by 0.17 eV on average (53% of the measured mean), as an offset and not a factor, and the other hybrids' were larger still. In GaN about 0.07 eV of that comes from how the measured ones are defined. Changes within a host were good to 28%, and those over 0.1 eV had the right sign in 96% of pairs. Ten phonon energies were 37% too low, largely as they leave out the ions beyond the cell.", "light": "Missed. All 16 energies were too low, by 0.45 eV on average (17%; DD-r²SCAN's missed by 12% and HISS's by 11%) and by up to 1.3 in ZnO, though changes over 0.2 eV within a host all had the right sign. Ten widths in GaN were within 11% on average, but their order was unreliable.", "cross_sections": "Missed badly. 30 of 44 got a value. The 16 that release under three times their relaxation energy were off by a median factor of 10, and by up to 10⁵. The other 14 were off by a median factor of about 6,000, and by up to 10¹⁰ or more, nearly all too low, as were all 7 at attractive centres.", "barriers": "Missed. The cross-sections' own had a value for only 11, which missed by 0.02 eV on average, or as much as their size. Of the 16 classical barriers on the curves, 8 were under 0.1 eV, and the rest were 0.12 to 2.3 eV. So a high barrier or a small cross-section here doesn't show that the real capture is slow."}, "known_error": "A random sample, of 69 levels of 25 defects, was repeated in HSE06 in a cell about twice as large, at one k-point. In gaps over 2 eV the levels moved by 0.3% of the gap on average, the relaxation energies by 1.5% of their mean and the barriers by 5% of theirs. In narrower gaps those were 1.3%, 7% and 27%, the last mostly in a few cases. Cross-sections typically moved under twofold, but at worst by over 10⁵ (in Ge). By the later, fuller set of those repeats, about one in nine distances between the minima, and one in seven Huang–Rhys factors, moved by 10% or more. Searching 26 crossings in all coordinates changed their barriers by about 20% of their mean, and lowered 5 by over 0.1 eV. In a small cell, VASP's HSE06 repeated 172 sums of the two relaxation energies to 0.3% of their mean in the wider gaps, and to 0.5% in the narrower. In one more it ended in another electronic state, and was 55% higher. A barrier that rests on an extended curve is rough. Searching 47 defects again, with three times the random moves, found a state that was over 0.1 eV lower at 5 of their 154 stable charges (3%), all in oxides.", "definitions": "Q is the mass-weighted distance along the straight line from the higher charge's minimum (x = 0) to the lower's (x = 1). A charge's relaxation energy is its energy at the other's structure above its own minimum. Its phonon energy is from the cell's curvature along Q about that minimum, and its Huang–Rhys factor counts the phonons in its relaxation. A barrier on the curves is the least classical energy at which the two states meet, with the carrier at its band's edge. Tunnelling or a crossing off the line can make a real activation energy far lower, and a repulsive centre's field adds to it. Marcus's is (released − λ)²/4λ, for the mean relaxation energy λ, where the two are within twofold. A capture is inverted if it releases more than the final charge's relaxation energy. Light's energies are vertical ones, between the level and that band's edge. They're given where they lie in the gap and both charges keep the carrier on the defect, and don't show that it glows. A width is at half height, for a Gaussian. It takes one vibration along the line for all those in the cell, and so is narrower than they would give wherever soft and stiff ones both take part. A cross-section is for direct capture by many phonons alone, into one final structure, and is the coefficient over √(3kT/m), with the density-of-states mass. It leaves out capture through excited or hydrogen-like states, other vibrations, Auger capture and light, so a real one can be far larger. The carrier is taken to be in its band, though many oxides trap holes by themselves. A host's atom between the sites, with an empty site beside it, has sometimes just swung aside by about 1 Å, with its bonds whole. A small v is a vacancy.", "notes_with_values_in_HSE06_unless_they_name_another_method": ["In this host HSE06 traps a hole with no defect, about 0.11 eV from its band's edge. So a defect binds one only by as much as its level is deeper than that.", "Some of these results are doubtful; see the notes after them."], "band_gap_eV": {"HSE06": 5.72, "DD-r²SCAN": 6.58, "HISS": 6.58, "r²SCAN": 4.59}, "level_above_valence_band_eV": {"HSE06": 0.62, "DD-r²SCAN": 1.07, "HISS": 1.11, "r²SCAN": -0.03}, "distance_between_the_minima_u½Å": {"HSE06": 4.71, "DD-r²SCAN": 4.92, "HISS": 4.99, "r²SCAN": 4.09}, "longest_move_of_an_atom_Å": {"HSE06": 0.59, "DD-r²SCAN": 0.61, "HISS": 0.6, "r²SCAN": 0.53}, "part_of_each_relaxation_energy_from_ions_beyond_the_cell_eV": 0.28, "states": [{"charge": 1, "net_spin_μB": 2, "structure_in_HSE06": "One Na lies 0.42 Å from a 7-fold site of Hf, with 7 O at 2.15 to 2.64 Å. Of the host's other atoms, these have drawn together: O–O from 2.83 to 1.30 Å. Of the host's other atoms, these have drawn apart: Hf–O from 2.04 to 2.89 Å and Hf–O from 2.14 to 2.79 Å.", "relaxation_is_a_rough_one_from_an_extended_curve_in": "HSE06, DD-r²SCAN, HISS and r²SCAN", "relaxation_energy_eV": {"HSE06": 1.25, "DD-r²SCAN": 1.37, "HISS": 1.49, "r²SCAN": 0.84}, "phonon_energy_meV": {"HSE06": 25, "DD-r²SCAN": 24, "HISS": 24, "r²SCAN": 19}, "Huang_Rhys_factor": {"HSE06": 43.0, "DD-r²SCAN": 48.0, "HISS": 53.0, "r²SCAN": 32.0}}, {"charge": 0, "net_spin_μB": 1, "structure_in_HSE06": "One Na lies 0.33 Å from a 7-fold site of Hf, with 7 O at 2.16 to 2.34 Å. One O lies between the sites, with 1 O at 1.30 Å, 1 Na at 2.16 Å and 1 Hf at 2.89 Å. A 3-fold site of O is empty, 2.28 Å from the Na and 1.31 Å from the O. Those two atoms are 2.16 Å apart.", "relaxation_energy_eV": {"HSE06": 1.57, "DD-r²SCAN": 1.61, "HISS": 1.7, "r²SCAN": 1.07}, "phonon_energy_meV": {"HSE06": 23, "DD-r²SCAN": 23, "HISS": 23, "r²SCAN": 22}, "Huang_Rhys_factor": {"HSE06": 59.0, "DD-r²SCAN": 61.0, "HISS": 64.0, "r²SCAN": 39.0}}], "electron_capture": {"reaction": "Na_Hf(+1) + e⁻ → Na_Hf(0)", "centre": "attractive", "energy_released_eV": {"HSE06": 5.1, "DD-r²SCAN": 5.51, "HISS": 5.46, "r²SCAN": 4.62}, "barrier_rests_on_an_extended_curve_in": "HSE06, DD-r²SCAN, HISS and r²SCAN", "barrier_on_the_curves_eV": {"HSE06": "over 2.5", "DD-r²SCAN": "over 2.5", "HISS": "over 2.5", "r²SCAN": "over 2.5"}, "Marcus's_barrier_eV": {"HSE06": 2.41, "DD-r²SCAN": "over 2.5", "HISS": 2.34, "r²SCAN": "over 2.5"}, "emitted_light_eV": {"HSE06": 3.53, "DD-r²SCAN": 3.89, "HISS": 3.76, "r²SCAN": 3.55}, "its_width_at_0_K_eV": {"HSE06": 0.49, "DD-r²SCAN": 0.5, "HISS": 0.53, "r²SCAN": 0.44}, "doubts_on_the_cross_section": "In HSE06 the capture releases over three times its relaxation energy, where one vibration gives far too little, and other routes usually take over. An attractive centre often captures much faster through its hydrogen-like states.", "direct_multiphonon_cross_section_at_300_K_cm²": {"HSE06": "under 1e-24", "DD-r²SCAN": "under 1e-24", "HISS": "under 1e-24", "r²SCAN": "under 1e-24"}, "in_HSE06": {"coupling_eV_per_u½Å": 0.014, "coupling_taken_at": "Na_Hf(+1)", "Sommerfeld_factor_at_300_K": 10.0}}, "hole_capture": {"reaction": "Na_Hf(0) + h⁺ → Na_Hf(+1)", "centre": "neutral", "energy_released_eV": {"HSE06": 0.62, "DD-r²SCAN": 1.07, "HISS": 1.11, "r²SCAN": -0.03}, "barrier_rests_on_an_extended_curve_in": "HSE06, DD-r²SCAN, HISS and r²SCAN", "barrier_on_the_curves_eV": {"DD-r²SCAN": 0.02, "HISS": 0.03}, "Marcus's_barrier_eV": {"HSE06": 0.11, "DD-r²SCAN": 0.03, "HISS": 0.04, "r²SCAN": 0.26}, "absorbed_light_that_frees_the_carrier_eV": {"HSE06": 2.19, "DD-r²SCAN": 2.69, "HISS": 2.81, "r²SCAN": 1.04}, "doubts_on_the_cross_section": "A value over 1.4e-14 cm² passes what s-wave scattering allows at 300 K, so it only shows that the capture is very fast.", "direct_multiphonon_cross_section_at_300_K_cm²": {"HSE06": 1.9e-15, "DD-r²SCAN": 3.6e-14, "HISS": 2.3e-14, "r²SCAN": 3.4e-18}, "its_range_among_the_hybrids_in_decades": 1.3, "in_HSE06": {"coupling_eV_per_u½Å": 0.03, "coupling_taken_at": "Na_Hf(+1)", "Sommerfeld_factor_at_300_K": 1.0, "coefficient_at_300_K_cm³_per_s": 1.2e-08, "cross_section_cm²": {"150 K": 5.5e-16, "450 K": 3.2e-15}, "its_activation_energy_near_300_K_eV": 0.04}}, "agreement_between_methods": {"the_level_lies": {"in the gap's lower half": "HSE06, DD-r²SCAN and HISS", "outside the gap": "r²SCAN"}, "the_lower_barrier_on_the_curves_is": {"the hole's": "HSE06, DD-r²SCAN, HISS and r²SCAN"}, "the_electron's_capture_is": {"inverted": "HSE06, DD-r²SCAN, HISS and r²SCAN"}, "the_hole's_capture_is": {"not inverted": "HSE06, DD-r²SCAN, HISS and r²SCAN"}, "range_of_λ_among_the_hybrids_as_percent_of_its_mean": 12}, "atoms_in_HSE06": {"orbital_that_takes_the_carrier": "By Löwdin's projections at x = 0.4 and one k-point, which can make like atoms differ, it has 51% on O7 (mostly p) and 27% on O8 (mostly p), and 6% on the half of the atoms that is furthest from the defect.", "bonds_and_near_distances_that_change_most_Å_from_+1_to_0": ["Hf3–O1 2.367 → 2.886", "O7–O8 2.29 → 2.76", "Hf2–O6 2.795 → 2.447", "O7–Na1 2.637 → 2.317", "O1–O7 2.56 → 2.73", "Hf4–O1 3.166 → 3.011", "O9–Hf1 2.133 → 2.276", "Hf3–O7 2.076 → 1.949"], "columns": "atom | place at x = 0, in Å from the defect's middle | move to x = 1, in Å | moments at x = 0 and 1, in μB | Bader charges likewise", "nearest_atoms": ["Na1 | 0.00 0.00 0.00 | 0.09 0.02 0.06 | 0.01 0.01 | 0.86 0.87", "O1 | 2.15 -0.09 0.06 | 0.02 0.16 -0.57 | 0.46 0.53 | -0.41 -0.34", "O2 | -0.36 -1.48 -1.52 | 0.01 0.01 0.01 | 0.00 0.00 | -1.38 -1.38", "O3 | -0.82 -1.56 1.28 | -0.01 0.00 0.00 | 0.00 0.00 | -1.38 -1.38", "O4 | -1.29 1.36 1.14 | -0.06 -0.03 -0.01 | 0.01 0.00 | -1.40 -1.40", "O5 | -0.72 1.26 -1.72 | -0.02 -0.01 0.00 | 0.00 0.00 | -1.39 -1.39", "O6 | 1.93 1.09 -0.46 | -0.06 0.24 -0.23 | 0.47 0.36 | -0.42 -0.51", "O7 | 1.14 0.79 2.25 | 0.05 0.00 -0.30 | 0.63 0.01 | -0.94 -1.33", "Hf1 | -0.15 2.35 2.64 | 0.11 -0.12 -0.03 | 0.00 0.00 | 2.77 2.76", "Hf2 | 0.76 2.28 -2.70 | 0.02 -0.01 0.03 | 0.00 0.01 | 2.75 2.76", "Hf3 | 2.93 -0.26 2.29 | -0.09 0.06 0.00 | 0.02 0.01 | 2.75 2.73", "Hf4 | 3.45 2.76 -0.36 | 0.01 0.03 -0.03 | 0.01 0.01 | 2.74 2.74", "O8 | 0.79 1.50 4.39 | -0.08 0.11 0.14 | 0.30 0.00 | -1.19 -1.36", "O9 | -1.13 3.81 3.84 | 0.01 0.00 -0.01 | 0.00 0.00 | -1.40 -1.41"]}, "curves_in_HSE06": {"columns": "x | Q in u½Å | the cell's energy in eV above its own minimum, of Na_Hf(+1) | of Na_Hf(0). Brackets mark a point that the curve leaves out, as one charge's electrons are changing their state there or before it, and a dash one that wasn't obtained.", "points": ["-0.98 | -4.60 | 2.637 | –", "-0.76 | -3.60 | 1.440 | –", "-0.54 | -2.55 | 0.640 | –", "-0.33 | -1.53 | 0.204 | (1.883)", "0.00 | 0.00 | 0.000 | 1.284", "0.20 | 0.94 | 0.056 | 0.839", "0.40 | 1.88 | 0.197 | 0.477", "0.60 | 2.82 | 0.383 | 0.216", "0.80 | 3.76 | (0.539) | 0.055", "1.00 | 4.71 | (0.599) | 0.000", "1.32 | 6.21 | (0.774) | 0.155", "1.62 | 7.64 | (1.225) | 0.622", "1.92 | 9.02 | – | 1.413", "2.22 | 10.47 | – | 2.607"]}, "host_crystal": {"primitive_cell_Å": ["5.1136 0.0000 -0.0068", "0.0000 5.1816 0.0000", "-0.8647 0.0000 5.2237"], "supercell_matrix": [[-1, 2, -1], [1, 2, 1], [2, -1, -1]], "nearest_image_Å": 12.4, "means_over_directions_in_r²SCAN": {"optical_permittivity": 4.55, "static_permittivity": 17.6, "mean_longitudinal_optical_phonon_meV": 83}, "masses_of_one_band_and_valley_in_HSE06": {"electron": {"density_of_states": 1.6, "harmonic_mean": 1.3}, "hole": {"density_of_states": 3.1, "harmonic_mean": 2.7}}}, "notes_on_the_results": {"notes_with_values_in_HSE06_unless_they_name_another_method": ["The search for starts, in HSE06 or r²SCAN, met a state well under its own lowest Na_Hf(+1), at this charge or another, in which the host had rearranged further or another defect had formed. That state wasn't taken as a start.", "In DD-r²SCAN and HISS an atom moves by over 0.6 Å, so one straight vibration describes the change only roughly.", "In r²SCAN the level lies outside the gap, so one of the two charges would give up its carrier to a band."]}, "run_times": ["HSE06 relaxation and search for lower electronic states in our DFT code, 2 runs (144 atoms): 49 s each on one H200.", "HSE06 relaxation and search for lower electronic states in our DFT code (144 atoms): 41 s on one H100.", "HSE06 in our DFT code: both charges' relaxations, the points of both curves, and the searches for lower electronic states (144 atoms): 336 s on one H200.", "HSE06 relaxation of the perfect supercell, and band edges in the primitive cell, in our DFT code (144 atoms): 19 s on one H200.", "HSE06 electron–phonon couplings with the band edges in our DFT code (144 atoms): 125 s on one H200.", "DD-r²SCAN in our DFT code: both charges' relaxations, the points of both curves, and the searches for lower electronic states (144 atoms): 541 s on one H200.", "DD-r²SCAN relaxation of the perfect supercell, and band edges in the primitive cell, in our DFT code (144 atoms): 17 s on one H200.", "HISS in our DFT code: both charges' relaxations, the points of both curves, and the searches for lower electronic states (144 atoms): 443 s on one H200.", "HISS relaxation of the perfect supercell, and band edges in the primitive cell, in our DFT code (144 atoms): 49 s on one H200.", "r²SCAN in our DFT code: both charges' relaxations, the points of both curves, and the searches for lower electronic states (144 atoms): 1,781 s on 32 vCPUs (AMD EPYC).", "r²SCAN relaxation of the perfect supercell, and band edges in the primitive cell, in our DFT code (144 atoms): 20 s on 32 vCPUs (AMD EPYC)."]}